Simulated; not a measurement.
{"formula": "In2SiTe6", "space_group": "C2/c", "property": "relaxed structure and formation energy", "method": {"name": "r²SCAN+rVV10", "program": "dft", "known_error": "On compounds with a large volume per atom in our tests, it missed measured formation enthalpies by 0.06 eV per atom and volumes by 1.7% on average. Its competing phases and elements may have used any of our builds. Put on one zero, their energies agreed within 0.13 meV per atom in nine of ten, but about one magnetic run in fifty ended in another state."}, "notes": ["The values with spin–orbit coupling rest on a further run, with no atom moved. All the others leave it out.", "The hull is built from a list of measured and predicted phases of these elements, in the same method. Most of those were relaxed by a learned potential and then loosely by DFT, which in a few left the potential's cell as it was.", "A label such as Te1 counts that element's sites, in the structure's order.", "The formation energy is relative to fcc In, diamond Si and trigonal Te.", "Our list of phases has no other structure of this formula, so none was compared.", "Without spin–orbit coupling, a narrow gap in r²SCAN+rVV10 of a compound of Sb, Te, Hg or Tl can be too wide as well as too narrow."], "values": {"formation_energy_eV_per_atom": -0.164, "energy_above_hull_meV_per_atom": 121, "cohesive_energy_eV_per_atom": 2.96, "band_gap_eV": 0.87, "gap_is_direct": false, "least_direct_gap_eV": 1.06, "density_g_per_cm3": 5.04, "volume_Å3_per_atom": 37.44, "magnetic_order": "none", "formation_energy_with_spin_orbit_eV_per_atom": -0.161, "band_gap_with_spin_orbit_eV": 0.88, "least_direct_gap_with_spin_orbit_eV": 1.01, "dimensions_of_bonding": 3, "is_polar": false, "nearest_neighbours_Å": {"Si–Te": 2.52, "In–Te": 2.77, "Te–Te": 2.78}, "neighbours": {"In": "5 Te at 2.77 to 3.18 Å", "Si": "4 Te (2 at 2.52 and 2 at 2.55 Å) [SiTe₄ tetrahedron, angles 104 to 122°]", "Te1": "1 Te at 2.78 Å and 2 In at 2.85 and 3.17 Å", "Te2": "1 Si at 2.52 Å and 1 In at 2.77 Å (Si–Te–In 91°)", "Te3": "1 Si at 2.55 Å and 2 In at 2.82 and 3.18 Å"}, "shortest_distances_of_other_pairs_Å": {"In–Si": 3.76}, "lowest_mixture_of_other_formulas": [{"formula": "InSiTe3", "space_group": "P-31m", "share_of_atoms": 0.556, "formation_energy_eV_per_atom": -0.298, "structure_is_from": "the Materials Project"}, {"formula": "In2Te5", "space_group": "I4/m", "share_of_atoms": 0.389, "formation_energy_eV_per_atom": -0.309, "structure_is_by_analogy": true}, {"formula": "Te", "share_of_atoms": 0.056}], "energy_above_that_mixture_meV_per_atom": 121}, "structure": {"cell": {"a": 14.443, "b": 13.698, "c": 7.858, "beta": 119.9}, "sites": [["In", "8f", 0.2024, 0.1084, 0.4513], ["Si", "4e", 0, 0.356, 0.25], ["Te", "8f", 0.0827, 0.0578, 0.6365], ["Te", "8f", 0.1176, 0.4469, 0.5633], ["Te", "8f", 0.1325, 0.2655, 0.1828]], "relaxed_in": "r²SCAN+rVV10", "before_relaxation": {"source": "a calculated one from the Alexandria database", "space_group": "C2/c", "cell": {"a": 14.524, "b": 13.852, "c": 8.324, "beta": 120.12}, "sites": [["In", "8f", 0.2022, 0.1102, 0.4615], ["Si", "4e", 0, 0.3622, 0.25], ["Te", "8f", 0.0812, 0.0561, 0.6358], ["Te", "8f", 0.1174, 0.4551, 0.5469], ["Te", "8f", 0.1334, 0.2658, 0.197]]}}, "notes_on_the_results": {"notes": ["DFT reaches this structure both by itself and after a learned potential has taken the relaxation's first steps. No distortion of lower symmetry was looked for, except any that an order of spins or orbitals brings, so the crystal may be unstable against one.", "Through its 5 Te, In shares edges with 1 In and 1 Si, and corners with 2 In (In–Te–In 110°) and 1 Si. Through its 4 Te, Si shares edges with 2 In, and corners with 2 In.", "No moments survive from a start with parallel spins.", "The band gap is indirect, from a point near k = (0.81, 0, 0.1) to a point near k = (0.59, 0, −0.24). The least direct gap lies at a point near k = (0.53, 0.44, −0.06). Here k is in the reciprocal axes of the conventional cell."]}, "run_times": {"relaxation_and_ground_state": ["The learned potential PET-MAD, first guess at the structure, which DFT may not use (18 atoms): 13 s on 4 vCPUs (Intel Xeon).", "r²SCAN+rVV10 single point, 2 runs (18 atoms, 18 k-points, spin-polarised): 13 to 14 s each on 16 vCPUs (AMD EPYC).", "r²SCAN+rVV10 single point (18 atoms, 18 k-points): 19 s on 4 vCPUs (AMD EPYC).", "r²SCAN+rVV10 relaxation, 5 runs (18 atoms): from 8 s (18 k-points, 2 steps) to 31 s (18 k-points, 12 steps) on 16 vCPUs (AMD EPYC), summing to 1.8 min.", "r²SCAN+rVV10 single point with band energies, 3 runs (18 atoms, 36 k-points): from 14 s (bands at 30 k-points) to 65 s (bands at 84 k-points) on 16 vCPUs, summing to 96 s.", "r²SCAN+rVV10+SOC single point with band energies (18 atoms, 18 k-points, bands at 14 k-points): 29 s on 16 vCPUs (AMD EPYC).", "Together these used 71 vCPU-minutes."]}}